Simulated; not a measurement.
{"material": "amorphous SiO₂/largely crystalline HfO₂ with an oxide layer of 50% Nd and 50% Sc", "family": "dipole layers between amorphous silica and largely crystalline hafnia", "design": {"dopant": "Sc", "codopant": "Nd", "share": 50}, "added_cations_1e14_per_cm2": {"Nd": 3.63, "Sc": 3.63}, "method": "Learned potentials made this structure. NEP89 quenched the two films, and PET-MAD relaxed them, and then, with every mass set to 25 u, melted the middle of the stack at 5000 K, held it at 3200 K for 4.5 ps, cooled it to 1400 K in 9 ps and then to 100 K, and relaxed it. r²SCAN in our DFT code at 500 eV (PAW, Γ point, dipole correction) then relaxed it for up to 12 steps, towards 0.12 eV/Å. Atoms tagged 0 stayed where the potentials put them, and those tagged 2 moved as one body. The undoped stacks' and crystalline oxides' values were calculated beforehand in our DFT code, with the same PAW files. A threshold shift is the vacuum step of a blank, which is the same stack with a layer of HfO₂, less this stack's. The learned potential is poor for open 4f shells, so it melted La in place of Nd, and only the DFT relaxation tells the two apart. There Nd is trivalent, with its 4f electrons held in the core, so their levels are left out of the gap.", "check_against_measurements": "This method missed its check: for six elements, differences between mean shifts were 0.32 V off, where 0.25 was allowed and predicting no change gives 0.44. That supports a large change's direction, and not its size. The other quantities are unchecked. No measured shift was compared for Nd. Measured with Sc alone, in other stacks: −0.05 V for a whole film of its oxide, with fixed charge taken out (Adachi et al., ECS Transactions 11(4), 157, 2007).", "limits": "There is no silicon channel, gate metal or fixed charge, and the layer was put at the interface by hand. The potentials have no explicit long-range electrostatics. PET-MAD's energies favour large dipoles more than r²SCAN's do, so it probably exaggerates differences between layers. The slab's free faces can set its gap. The melt's height is fixed by an assumed volume for each oxide, which the added thickness mostly repeats.", "note": "This is one small glass. Its step scatters from glass to glass by 0.6 to 1.2 V, depending on the layer, so only the mean of many is a prediction. A state's shares are as our DFT code divides it among the atoms, and another division would give other shares.", "caution": "Some of these results are doubtful; see the notes after them.", "zero_of_the_shifts": "The blank only adds HfO₂ to HfO₂, which should shift nothing, yet its vacuum step lies 0.26 ± 0.05 V from that of the stack with no layer, for an unknown cause. So the zero of these shifts is unsure by about that much, and those from the blank were mostly more negative than the measured ones.", "threshold_shift_of_all_cells_V": {"mean": -0.433, "standard_error": 0.063, "cells": 128, "mean_from_the_stack_with_no_layer": -0.168}, "r2SCAN": {"vacuum_step_hafnia_less_silica_eV": -0.423, "slab_gap_eV": 4.425, "highest_filled_state_shares": {"O": 0.95, "Si": 0.01, "Hf": 0.01, "Nd": 0.01, "Sc": 0.02}, "lowest_empty_state_shares": {"O": 0.61, "Si": 0.12, "Hf": 0.14, "Nd": 0.08, "Sc": 0.06}, "threshold_shift_V": -1.431, "largest_force_left_eV_per_angstrom": 0.107, "dopants": {"Nd": {"effective_coordination_number": 4.97, "oxygen_bond_angstrom": 2.369, "share_of_its_oxygens_on_Si": 0.59, "share_of_its_oxygens_on_Hf": 0.35}, "Sc": {"effective_coordination_number": 4.76, "oxygen_bond_angstrom": 2.084, "share_of_its_oxygens_on_Si": 0.56, "share_of_its_oxygens_on_Hf": 0.39}}, "Si_O_Si_bridges": 41, "oxygens_on_one_Si": 14, "O_O_bonds": 0}, "structure_from_the_learned_potentials": {"cell_angstrom": [10.5, 10.5, 29.0], "elements": "O O O O O O O O O O Si O O Si O Si O Si Si Si O O Si O Si Si O O O O O O O O O Si Si Si Si O O O O Si Si Si Si O O O O O O Si O Si Si Si O Si Si O O O Si O O O O O O O Hf O O Hf O O O Hf Hf O Hf O Hf Hf Hf Hf O Hf O O Hf O O O Hf Hf Hf O O O O O O O O O O O O Hf Hf O Hf Hf O O O Hf O O Hf O O O O O Hf O O O O O O Hf O O Hf O O O O Hf Nd Sc O Nd O Sc O O Sc O O O O Sc Nd Nd O O O O", "tags": "00000010100110011001011100111000000101111111001101010010101110101011111111121122221111221121212211222221111222121122121111112121212212212211222211111111111111111111", "positions_angstrom": [[5.554, 1.892, 6.19], [6.562, 4.452, 5.682], [10.26, 9.547, 7.627], [0.335, 1.472, 8.746], [4.855, 10.169, 7.554], [3.696, 0.195, 5.214], [10.148, 3.548, 11.264], [0.95, 10.071, 5.3], [1.426, 8.185, 12.259], [6.982, 8.707, 7.655], [5.445, 3.518, 6.484], [0.882, 7.398, 15.437], [4.586, 0.969, 11.581], [2.313, 3.588, 6.118], [0.058, 5.784, 7.893], [3.49, 7.37, 9.621], [1.244, 4.184, 15.648], [0.138, 5.9, 6.278], [1.889, 1.726, 8.35], [5.059, 7.557, 13.82], [4.656, 7.613, 8.459], [2.081, 6.851, 8.992], [0.216, 3.955, 14.392], [8.203, 4.068, 9.654], [2.177, 0.62, 5.674], [10.296, 10.442, 8.956], [5.131, 4.428, 12.343], [9.865, 2.589, 14.419], [9.216, 0.913, 12.367], [8.821, 9.131, 5.596], [3.919, 3.954, 6.026], [5.776, 3.847, 8.074], [0.394, 7.495, 5.928], [2.238, 0.575, 7.282], [6.264, 9.827, 5.414], [5.922, 0.222, 11.045], [7.304, 8.705, 6.042], [3.041, 1.317, 11.168], [0.876, 5.82, 9.308], [9.672, 9.234, 14.474], [8.881, 0.048, 9.757], [6.206, 5.545, 10.093], [3.144, 8.787, 10.314], [1.246, 3.8, 11.539], [7.601, 5.665, 6.124], [6.919, 4.729, 8.878], [0.37, 8.994, 15.552], [7.112, 9.88, 11.863], [7.612, 5.646, 7.746], [3.922, 6.333, 10.781], [9.173, 5.46, 5.677], [2.137, 0.159, 11.799], [2.057, 3.175, 7.665], [10.387, 9.056, 6.084], [0.693, 9.549, 9.967], [5.102, 0.3, 6.07], [5.292, 5.751, 11.44], [5.566, 8.991, 8.42], [1.647, 4.628, 10.179], [1.782, 9.231, 11.11], [8.266, 0.451, 11.21], [7.103, 7.134, 5.587], [5.842, 6.983, 12.456], [1.957, 2.213, 5.251], [9.163, 4.79, 10.775], [1.336, 4.87, 5.768], [5.66, 9.673, 9.863], [8.313, 5.311, 12.023], [2.422, 2.69, 11.757], [10.086, 6.056, 10.292], [2.918, 1.493, 9.566], [6.987, 1.482, 10.801], [4.586, 3.156, 17.858], [2.821, 4.304, 18.022], [6.357, 7.2, 18.007], [1.295, 7.28, 22.254], [4.35, 9.013, 13.748], [8.339, 6.963, 20.103], [8.294, 5.914, 23.73], [10.045, 4.615, 23.359], [4.797, 2.031, 22.257], [4.797, 5.912, 23.726], [10.033, 5.718, 19.696], [8.224, 1.74, 20.125], [1.249, 3.098, 18.503], [6.575, 5.898, 16.284], [6.543, 9.864, 23.356], [6.547, 4.618, 23.357], [6.536, 2.092, 18.1], [6.431, 0.537, 19.525], [6.543, 8.391, 21.964], [1.263, 4.512, 19.942], [1.294, 2.029, 22.258], [10.036, 4.348, 17.964], [1.293, 8.72, 23.779], [8.293, 0.662, 23.734], [4.728, 8.381, 18.612], [9.933, 0.448, 19.662], [10.043, 9.866, 23.357], [3.046, 3.141, 21.973], [10.045, 3.141, 21.971], [8.292, 8.721, 23.776], [4.798, 3.471, 23.783], [4.805, 9.765, 20.047], [1.339, 7.074, 20.149], [4.847, 6.999, 20.148], [4.856, 4.892, 16.526], [4.791, 0.662, 23.729], [10.045, 8.391, 21.967], [3.045, 8.392, 21.967], [3.78, 6.584, 14.167], [8.294, 7.279, 22.252], [3.118, 5.596, 19.614], [3.096, 7.062, 18.208], [4.794, 7.28, 22.252], [3.046, 4.615, 23.359], [1.296, 1.803, 20.12], [1.295, 5.91, 23.727], [6.99, 5.042, 14.559], [6.683, 5.792, 19.604], [10.001, 1.832, 18.195], [4.959, 4.566, 19.418], [1.406, 8.278, 18.439], [10.452, 6.884, 18.104], [8.296, 3.472, 23.784], [10.453, 9.28, 17.118], [10.042, 5.862, 21.771], [2.922, 1.846, 18.122], [8.295, 2.029, 22.259], [4.746, 1.772, 19.992], [1.294, 3.469, 23.786], [3.037, 0.613, 21.772], [8.334, 4.419, 20.009], [3.045, 5.864, 21.773], [10.04, 0.613, 21.774], [3.043, 0.488, 19.626], [4.794, 8.72, 23.78], [6.542, 0.614, 21.773], [8.334, 3.119, 18.516], [8.327, 9.878, 19.124], [1.292, 0.661, 23.731], [6.546, 5.863, 21.769], [6.547, 3.142, 21.97], [3.043, 9.867, 23.357], [8.397, 7.031, 13.743], [8.067, 8.897, 17.312], [6.011, 9.816, 17.806], [5.612, 0.333, 15.545], [6.187, 7.625, 14.991], [10.304, 5.877, 16.377], [1.246, 4.337, 13.095], [4.534, 2.388, 15.931], [2.406, 8.223, 13.984], [9.709, 5.227, 14.5], [7.028, 1.46, 14.153], [3.09, 9.554, 18.118], [8.489, 6.975, 16.176], [8.911, 0.73, 14.396], [7.237, 3.385, 13.014], [3.6, 4.258, 14.723], [1.104, 9.796, 19.706], [7.85, 10.295, 15.998], [1.732, 9.724, 15.076], [7.264, 4.725, 17.781]]}, "structure_after_r2SCAN": {"cell_angstrom": [10.5, 10.5, 29.0], "elements": "O O O O O O O O O O Si O O Si O Si O Si Si Si O O Si O Si Si O O O O O O O O O Si Si Si Si O O O O Si Si Si Si O O O O O O Si O Si Si Si O Si Si O O O Si O O O O O O O Hf O O Hf O O O Hf Hf O Hf O Hf Hf Hf Hf O Hf O O Hf O O O Hf Hf Hf O O O O O O O O O O O O Hf Hf O Hf Hf O O O Hf O O Hf O O O O O Hf O O O O O O Hf O O Hf O O O O Hf Nd Sc O Nd O Sc O O Sc O O O O Sc Nd Nd O O O O", "tags": "00000010100110011001011100111000000101111111001101010010101110101011111111121122221111221121212211222221111222121122121111112121212212212211222211111111111111111111", "positions_angstrom": [[5.554, 1.892, 6.19], [6.562, 4.452, 5.682], [10.26, 9.547, 7.627], [0.335, 1.472, 8.746], [4.855, 10.169, 7.554], [3.696, 0.195, 5.214], [10.257, 3.59, 11.124], [0.95, 10.071, 5.3], [1.506, 8.264, 12.242], [6.982, 8.707, 7.655], [5.445, 3.518, 6.484], [1.112, 7.916, 15.496], [4.647, 1.048, 11.521], [2.313, 3.588, 6.118], [0.058, 5.784, 7.893], [3.449, 7.443, 9.565], [1.228, 4.314, 15.469], [0.138, 5.9, 6.278], [1.889, 1.726, 8.35], [5.101, 7.884, 13.597], [4.656, 7.613, 8.459], [2.05, 6.963, 8.908], [0.222, 4.283, 14.168], [8.227, 4.084, 9.622], [2.177, 0.62, 5.674], [10.296, 10.442, 8.956], [5.026, 4.671, 12.419], [9.686, 3.052, 14.103], [9.373, 0.996, 12.141], [8.821, 9.131, 5.596], [3.919, 3.954, 6.026], [5.776, 3.847, 8.074], [0.394, 7.495, 5.928], [2.238, 0.575, 7.282], [6.264, 9.827, 5.414], [5.976, 0.283, 10.99], [7.304, 8.705, 6.042], [3.099, 1.375, 11.132], [0.916, 5.873, 9.262], [9.656, 9.378, 14.197], [8.842, 0.023, 9.65], [6.172, 5.507, 10.106], [3.147, 8.873, 10.237], [1.34, 3.874, 11.419], [7.601, 5.665, 6.124], [6.919, 4.729, 8.878], [0.345, 9.407, 15.297], [7.183, 9.985, 11.831], [7.612, 5.646, 7.746], [3.841, 6.387, 10.714], [9.173, 5.46, 5.677], [2.206, 0.217, 11.779], [2.057, 3.175, 7.665], [10.387, 9.056, 6.084], [0.679, 9.583, 9.991], [5.102, 0.3, 6.07], [5.223, 5.895, 11.385], [5.566, 8.991, 8.42], [1.75, 4.691, 10.06], [1.814, 9.304, 11.08], [8.309, 0.541, 11.095], [7.103, 7.134, 5.587], [5.812, 7.214, 12.233], [1.957, 2.213, 5.251], [9.234, 4.811, 10.702], [1.336, 4.87, 5.768], [5.691, 9.666, 9.866], [8.383, 5.376, 11.918], [2.498, 2.764, 11.687], [10.152, 6.101, 10.265], [2.947, 1.497, 9.532], [7.02, 1.529, 10.65], [4.666, 3.494, 17.524], [2.913, 4.706, 17.545], [6.415, 7.636, 17.627], [1.348, 7.708, 21.814], [4.444, 9.377, 13.578], [8.364, 7.384, 19.685], [8.347, 6.342, 23.29], [10.098, 5.043, 22.919], [4.85, 2.459, 21.817], [4.85, 6.34, 23.286], [10.057, 6.112, 19.306], [8.292, 2.155, 19.7], [1.299, 3.527, 17.97], [6.617, 6.291, 15.99], [6.596, 10.292, 22.916], [6.6, 5.046, 22.917], [6.624, 2.484, 17.674], [6.5, 0.934, 19.106], [6.596, 8.819, 21.524], [1.32, 4.924, 19.44], [1.347, 2.457, 21.818], [10.038, 4.805, 17.566], [1.346, 9.148, 23.339], [8.346, 1.09, 23.294], [4.759, 8.803, 18.213], [10.006, 0.86, 19.203], [10.096, 10.294, 22.917], [3.098, 3.569, 21.533], [10.098, 3.569, 21.531], [8.344, 9.149, 23.336], [4.851, 3.899, 23.343], [4.844, 10.193, 19.633], [1.44, 7.484, 19.704], [4.885, 7.412, 19.721], [4.977, 5.221, 16.175], [4.844, 1.09, 23.289], [10.098, 8.819, 21.527], [3.098, 8.82, 21.527], [3.829, 6.96, 14.037], [8.347, 7.707, 21.812], [3.162, 6.0, 19.168], [3.159, 7.455, 17.756], [4.847, 7.708, 21.812], [3.099, 5.043, 22.919], [1.328, 2.226, 19.647], [1.348, 6.338, 23.287], [7.239, 5.403, 14.355], [6.727, 6.204, 19.224], [10.034, 2.26, 17.74], [5.0, 4.969, 19.021], [1.452, 8.66, 17.994], [10.362, 7.386, 17.803], [8.348, 3.9, 23.344], [10.386, 9.785, 16.824], [10.095, 6.29, 21.331], [2.958, 2.238, 17.669], [8.348, 2.457, 21.819], [4.787, 2.208, 19.498], [1.347, 3.897, 23.346], [3.09, 1.041, 21.332], [8.387, 4.82, 19.65], [3.098, 6.292, 21.333], [10.093, 1.041, 21.334], [3.055, 0.898, 19.181], [4.847, 9.148, 23.34], [6.595, 1.042, 21.333], [8.386, 3.53, 18.134], [8.339, 10.296, 18.766], [1.344, 1.089, 23.291], [6.599, 6.291, 21.329], [6.6, 3.57, 21.53], [3.096, 10.295, 22.917], [8.425, 7.3, 13.463], [8.126, 9.249, 16.994], [6.04, 10.226, 17.391], [5.706, 0.684, 15.218], [6.313, 7.973, 14.665], [10.306, 6.326, 16.119], [1.346, 4.513, 12.926], [4.629, 2.738, 15.533], [2.488, 8.664, 13.912], [9.993, 5.736, 14.198], [7.104, 1.67, 13.774], [3.135, 9.96, 17.679], [8.563, 7.344, 15.858], [8.962, 1.019, 14.132], [7.148, 3.717, 12.954], [3.533, 4.604, 14.563], [1.167, 10.202, 19.263], [7.931, 10.676, 15.693], [1.598, 10.243, 14.722], [7.322, 5.148, 17.46]]}, "notes_on_the_results": {"known_limit": "Where our DFT code holds a lanthanide's 4f shell in the core, it uses pslibrary's PAW files with an added f projector. That projector was set by agreement with VASP, so a repeat in VASP isn't wholly independent. "}, "run_times": ["melt and quench of 2 cells with the learned potential PET-MAD, 64 runs (164 atoms): 2,202 to 6,378 s each on 4 vCPUs (AMD EPYC, Intel Xeon).", "r²SCAN relaxation in our DFT code, 128 runs (164 atoms): 132 to 704 s each on 16 vCPUs (AMD EPYC, Intel Xeon).", "HSE06 single point in our DFT code, 4 runs (164 atoms): 435 to 778 s each on 16 vCPUs (AMD EPYC)."]}